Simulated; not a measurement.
{"formula": "Y3Mg3PtCuAu", "space_group": "P-6", "property": "electric field gradients and quadrupole couplings", "method": {"name": "r²SCAN", "program": "dft", "known_error": "These runs use's own PAW data, which differ from the ground state's."}, "notes": ["The gradients are for atoms at rest. Vzz is the tensor's principal value of largest size. A coupling is the size of eQVzz/h, for the isotope's tabulated quadrupole moment Q (Stone, IAEA, INDC(NDS)-0833, 2021).", "Spin–orbit coupling is left out, which can move the gradients at and beside Pt and Au. In our tests it moved some heavy elements' by next to nothing, and Bi's in Bi₂Se₃ by over half.", "We haven't compared a gradient at Pt with measurement, so the known error doesn't cover it."], "caution": "Some of these results are doubtful; see the notes after them.", "values": {"sites": {"Y": {"Vzz_1e21_V_per_m2": 4.44, "asymmetry": 0.11}, "Mg": {"Vzz_1e21_V_per_m2": -0.33, "asymmetry": 0.6, "isotope": "25Mg", "quadrupole_coupling_size_MHz": 1.59, "highest_NQR_line_MHz": 0.449}, "Pt": {"Vzz_1e21_V_per_m2": 25.7, "asymmetry": 0.0}, "Cu": {"Vzz_1e21_V_per_m2": 0.81, "asymmetry": 0.0, "isotope": "63Cu", "quadrupole_coupling_size_MHz": 4.3, "highest_NQR_line_MHz": 2.15}, "Au": {"Vzz_1e21_V_per_m2": 19.4, "asymmetry": 0.0, "Vzz_axis": "along c", "isotope": "197Au", "quadrupole_coupling_size_MHz": 257, "highest_NQR_line_MHz": 128}}}, "structure": {"cell": {"a": 7.574, "c": 3.938}, "sites": [["Y", "3j", 0.3213, 0.075, 0], ["Mg", "3k", 0.0915, 0.6659, 0.5], ["Pt", "1b", 0, 0, 0.5], ["Cu", "1c", "1/3", "2/3", 0], ["Au", "1f", "2/3", "1/3", 0.5]], "relaxed_in": "r²SCAN", "starting_structure": "a calculated one from the Open Quantum Materials Database"}, "ground_state": {"method": "r²SCAN", "program": "dft", "energy_above_hull_meV_per_atom": 0, "magnetic_order": "none"}, "notes_on_the_results": {"notes": ["By Löwdin's projections in the DFT code, Au's d orbitals hold 9.64 electrons, and dxy + dx²−y² − (dxz + dyz)/2 − dz² is +0.01, with z along the axis of Vzz. These counts move charge from anions to cations, so they compare only between sites with like neighbours, and to about 0.03 electron. A positive imbalance makes Vzz more positive, but uneven p orbitals, which aren't counted, often outweigh it.", "The gradient at Pt is what is left of large parts that cancel.", "The gradient at Au is less sure than the known error says. Those of linear gold(I) were 11 to 38% too small, and those of square-planar gold(III) up to 1.9 mm/s off, most of all where the measured one is near zero.", "At Y, Mg, Pt and Cu, a coarser mesh of k-points may change the gradient by up to a quarter, or by 0.04 × 10²¹ V/m² where it is small."]}, "run_times": {"this_property": ["r²SCAN single point with electric field gradients (9 atoms, 2,541 k-points): 3.1 min on 4 vCPUs (Intel Xeon).", "r²SCAN single point with electric field gradients on a coarser k-mesh as a check (9 atoms, 1,200 k-points): 2.5 min on 4 vCPUs (Intel Xeon).", "r²SCAN single point (9 atoms, 588 k-points): 41 s on 4 vCPUs (AMD EPYC).", "Together these used 25 vCPU-minutes."]}}